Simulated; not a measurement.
{"formula": "Al2MoO6", "space_group": "P4_2/mnm", "property": "surface energy and band edges", "of": {"face": "(1 0 0)", "termination": "3 O, with Al2Mo at 0.88 Å beneath it as cut"}, "method": {"name": "r²SCAN on a slab, with HSE06 for the band edges that are marked so", "program": "dft", "known_error": "In our tests on ten faces, ionisation energies were on average 0.4 eV off in HSE06 and 0.8 in r²SCAN, and up to 1.1 and 1.7 too low (MgO), and seven faces' affinities 0.3 and 0.4 eV off on average, and up to 0.9 and 1.2; the surface energy is untested."}, "notes": ["The band edges are the crystal's own, and leave out the face's states in the gap.", "The cut breaks 10.4 Al–O (1.92 Å) and 5.2 Mo–O (1.94 Å) bonds per nm², for the two new faces together.", "The slab is bare and stoichiometric. A learned potential (PET-OMat) chose its cut and starting positions, from which r²SCAN relaxed it, with its middle held. A reconstruction may have been missed.", "The remaining notes are on the crystal's structure and ground state.", "The gap in r²SCAN is typically 20 to 30% too narrow, by our tests."], "values": {"surface_energy_J_per_m2": 1.27, "ionisation_energy_eV": 8.17, "electron_affinity_eV": 6.95, "ionisation_energy_hse06_eV": 8.99, "electron_affinity_hse06_eV": 6.78, "gap_at_face_eV": 0.65, "filled_surface_states_above_valence_top_eV": 0.57, "tensile_surface_stress_averaged_over_directions_N_per_m": 0.4, "outer_atoms_move_out_from_slab_middle_A": {"O": 0.09}}, "structure": {"cell": {"a": 4.487, "c": 8.572}, "sites": [["Al", "4e", 0, 0, 0.336], ["Mo", "2a", 0, 0, 0], ["O", "4f", 0.305, 0.305, 0], ["O", "8j", 0.3019, 0.3019, 0.3338]], "relaxed_in": "r²SCAN", "starting_structure": "a calculated one from the Alexandria database", "slab": {"atoms": 90, "thickness_A": 22.4, "surface_cell": {"a": 4.49, "b": 8.57, "gamma": 90.0}}}, "ground_state": {"method": "r²SCAN", "program": "dft", "energy_above_hull_meV_per_atom": 60, "magnetic_order": "none"}, "run_times": {"this_property": ["The learned potential PET-OMat, first guess at the structure, which DFT may not use (18 atoms): 12 s on 4 vCPUs (Intel Xeon).", "The learned potential PET-OMat, screening and relaxations of candidate slabs, 3 runs (at most 128 atoms): from 2.6 min (1 face) to 6.9 min (13 faces) on 16 vCPUs, summing to 13 min.", "r²SCAN relaxation in a fixed cell (72 atoms, 6 k-points, cell with vacuum, 7 steps): 30 s on 16 vCPUs (AMD EPYC).", "r²SCAN single point, 2 runs: 6 s (18 atoms, 96 k-points) and 4.3 min (72 atoms, 12 k-points, cell with vacuum) on 4 vCPUs.", "r²SCAN relaxation in a fixed cell, 6 runs (cell with vacuum): from 20 s (54 atoms, 8 k-points, 5 steps) to 49 s (90 atoms, 15 k-points, 8 steps) on 16 vCPUs (AMD EPYC), summing to 3.4 min.", "r²SCAN single point, 6 runs (cell with vacuum): from 15 s (54 atoms, 15 k-points) to 51 s (90 atoms, 28 k-points) on 16 vCPUs (AMD EPYC), summing to 3.0 min.", "r²SCAN single point, 6 runs: from 10 s (18 atoms, 90 k-points) to 38 s (72 atoms, 4 k-points, cell with vacuum) on 4 vCPUs (AMD EPYC), summing to 2.3 min.", "r²SCAN single point with band energies, 3 runs (cell with vacuum): from 37 s (90 atoms, 15 k-points, bands at 21 k-points) to 79 s (90 atoms, 28 k-points, bands at 26 k-points) on 16 vCPUs (AMD EPYC), summing to 2.9 min.", "r²SCAN single point with band energies, 2 runs (18 atoms, bands at 1 k-point): 7 s (75 k-points) and 9 s (108 k-points) on 4 vCPUs (AMD EPYC).", "HSE06 single point, 4 runs: from 9 s (18 atoms, 108 k-points) to 99 s (54 atoms, 8 k-points, cell with vacuum) on 16 vCPUs (AMD EPYC), summing to 3.7 min.", "Together these used 7.4 vCPU-hours.", "These runs were for 4 cuts of its faces together."]}}